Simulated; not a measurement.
{"formula": "WP3O9", "space_group": "Cc", "property": "band gap", "method": {"name": "HSE06, without phonons or spin–orbit coupling", "program": "dft", "known_error": "In our one test on a magnet of a 4d or 5d metal HSE06's gap was about 2 eV wider than the measured one, and in 44 magnetic insulators of 3d metals it missed by 0.7 eV on average."}, "notes": ["The least direct gap is taken within one spin.", "Excitations within a partly filled d shell can absorb light far below this gap.", "Spin–orbit coupling, which is left out, may change this gap.", "An atomic sphere holds only a third to three quarters of a 4d or 5d ion's spin.", "Coordinates of k are in the reciprocal axes of the conventional cell.", "The remaining notes are on the crystal's structure and ground state.", "The gap in r²SCAN+U may be too narrow, but a U on Mo or W can also open a gap in a crystal that is really a metal.", "The magnetic orders were compared without spin–orbit coupling, which is strong on W, and can change which is lowest.", "r²SCAN+U can choose the wrong magnetic order, or give one to a crystal that really has none."], "caution": "Some of these results are doubtful; see the notes after them.", "values": {"band_gap_eV": 3.57, "gap_type": "between opposite spins", "valence_top_at": "zone-boundary point k = (1, 0, 0)", "conduction_bottom_at": "Γ", "least_direct_gap_eV": 3.61, "least_direct_gap_at": "Γ", "band_gap_with_spin_orbit_eV": null, "sizes_of_the_largest_moments_within_atomic_spheres_μB": {"W": 1.51}}, "structure": {"cell": {"a": 13.586, "b": 6.64, "c": 9.646, "beta": 127.06}, "sites": [["W", "4a", 0, 0.2383, 0], ["P", "4a", 0.1435, 0.1034, 0.8269], ["P", "4a", 0.2435, 0.4339, 0.7337], ["P", "4a", 0.3557, 0.0871, 0.6724], ["O", "4a", 0.0376, 0.1195, 0.8344], ["O", "4a", 0.1278, 0.0353, 0.1939], ["O", "4a", 0.1551, 0.4217, 0.0962], ["O", "4a", 0.1728, 0.3214, 0.795], ["O", "4a", 0.2678, 0.0561, 0.0116], ["O", "4a", 0.2663, 0.2692, 0.6355], ["O", "4a", 0.361, 0.4888, 0.3925], ["O", "4a", 0.3913, 0.0194, 0.3322], ["O", "4a", 0.457, 0.1587, 0.6669]], "relaxed_in": "r²SCAN+U (U = 3 eV on W)", "starting_structure": "a calculated one from the Alexandria database"}, "ground_state": {"method": "r²SCAN+U", "program": "dft", "energy_above_hull_meV_per_atom": 0, "band_gap_eV": 3.71, "band_gap_with_spin_orbit_eV": 3.65, "magnetic_order": "ferromagnetic", "kind_of_order_is_decided_in_this_method": false}, "notes_on_the_results": {"notes": ["The valence top is in the majority spin, and the conduction bottom in the other.", "HSE06 can hold up moments and open a false gap in a compound of a 4d or 5d metal that is really a metal, as many ruthenates and molybdates are.", "HSE06 with spin–orbit coupling isn't set up here for magnets. The change that the coupling makes in r²SCAN+U would leave a gap of 3.51 eV, but what it does to this partly filled shell there needn't hold in HSE06.", "The remaining notes are on the crystal's structure and ground state.", "The magnetic order is undecided, since the lowest states are too close to rank with confidence.", "The gap depends on the order: in r²SCAN+U and on the same k-points, another state, with opposed spins and no net moment, has a gap that is 0.17 eV wider."]}, "run_times": {"this_property": ["HSE06 single point with band energies (26 atoms, 18 k-points, bands at 5 k-points, spin-polarised): 1.8 min on 16 vCPUs (AMD EPYC).", "PBEsol+U single point (26 atoms, 12 k-points, spin-polarised): 16 s on 4 vCPUs (AMD EPYC).", "HSE06 single point (26 atoms, 18 k-points, spin-polarised): 2.3 min on 16 vCPUs (AMD EPYC).", "Together these used 66 vCPU-minutes."]}}